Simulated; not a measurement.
{"formula": "MnS6F2", "space_group": "C2/m", "property": "lattice thermal conductivity", "of": {"temperature_K": 600}, "method": {"name": "the phonons' Boltzmann equation by relaxation times, with three-phonon and isotope scattering but none by spins, and wave-like tunnelling between branches, on forces from r²SCAN+rVV10", "program": "The DFT code and phono3py 4.13, with our own scripts for the force constants", "known_error": "In our tests near 300 K, some in PBEsol, crystals that were too anharmonic for this method or had imaginary modes came out at 0.3 to 4 times the measured value."}, "notes": ["The crystal is taken as perfectly ordered, and any mixing of its elements on one kind of site, as in a solid solution, would usually lower the conductivity, and greatly if their masses differ widely.", "The forces are those of the antiferromagnetic state that was calculated, at 0 K. Heat that the spins carry is left out, and so is their scattering of phonons. That scattering would lower the lattice's part, above all where the spins are disordered. In our test at 300 K, MnF₂, MnO and MnTe, and NiO and Fe₂O₃ with a U, came out at 0.7 to 1.4 times their measured conductivities, but Cr₂O₃ at 3.4 times.", "An element's sites are numbered in the order in which the structure lists them.", "Wavevectors q are in the reciprocal axes of the conventional cell.", "The remaining notes are on the crystal's structure and ground state.", "Without a U, the gap in r²SCAN+rVV10 of a compound with moments on an open d shell can be several times too narrow.", "r²SCAN+rVV10 can choose the wrong magnetic order, or give one to a crystal that really has none."], "caution": "Some of these results are doubtful; see the notes after them.", "structure": {"cell": {"a": 8.962, "b": 10.478, "c": 3.545, "beta": 89.74}, "sites": [["Mn", "2a", 0, 0, 0], ["S", "4i", 0.2938, 0, 0.8662], ["S", "8j", 0.1039, 0.3435, 0.8789], ["F", "4h", 0, 0.1163, 0.5]], "relaxed_in": "r²SCAN+rVV10", "starting_structure": "a calculated one from the Alexandria database"}, "values": {"conductivity_W_per_m_K": null}, "ground_state": {"method": "r²SCAN+rVV10", "program": "dft", "energy_above_hull_meV_per_atom": 194, "magnetic_order": "antiferromagnetic"}, "notes_on_the_results": {"notes": ["The conductivity isn't settled, since the fitted force constants give imaginary phonons, among them a long sound wave of 14i cm⁻¹ at q = (1/5, 0, 0) (in the Brillouin zone of C2/m), moving the atoms mostly along b, with 70% of its kinetic energy on S (46% on S2 and 23% on S1), 19% on F and 11% on Mn, so the crystal may be unstable at 0 K in this method, though the error from the fit or the k-points can be as large in a soft mode.", "With the imaginary modes simply left out, phono3py gives 0.86 W/(m K) at 600 K, as a mean over directions, with principal values from 0.58 to 1.3. That is by relaxation times and tunnelling, and without four-phonon scattering. It may be far off, and counts as no value. In our test in DFT, five real crystals with modes of up to 110i cm⁻¹ came out at 0.3 to 1.9 times their measured conductivities.", "Its harmonic spectrum, by frozen waves, leaves it unsettled whether any mode is imaginary. The lowest came out at 3i cm⁻¹ at q = (1/4, 0, −1/8)."]}, "run_times": {"this_property": ["Drawing of randomly displaced supercells: 3 s on 4 vCPUs (AMD EPYC).", "r²SCAN+rVV10 single point, 82 runs (spin-polarised): from 10 s (54 atoms, 6 k-points) to 61 s (90 atoms, 12 k-points) on 16 vCPUs, summing to 39 min.", "PBEsol+U single point (18 atoms, 32 k-points, spin-polarised): 8 s on 4 vCPUs (AMD EPYC).", "PBEsol+U relaxation, 2 runs (18 atoms, spin-polarised): 11 s (32 k-points, 11 steps) and 12 s (144 k-points, 2 steps) on 16 vCPUs (AMD EPYC).", "PBEsol+U single point with band energies, 3 runs (18 atoms, 144 k-points, spin-polarised): from 8 s (bands at 10 k-points) to 21 s (bands at 77 k-points) on 16 vCPUs (AMD EPYC), summing to 43 s.", "PBEsol+U DFPT permittivity and Born charges with their ground state (18 atoms, 45 k-points, further k-points of its own for the field's response, spin-polarised): 22 s on 16 vCPUs (AMD EPYC).", "phono3py, harmonic phonons, after a fit of force constants to given forces (9 atoms, 1,050 q-points): 47 s on 16 vCPUs (AMD EPYC).", "phono3py, phonon Boltzmann transport by relaxation times with three-phonon scattering, after a fit of force constants to given forces (9 atoms, 1,050 q-points): 2.9 min on 16 vCPUs (AMD EPYC).", "Together these used 12 vCPU-hours."]}}